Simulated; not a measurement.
{"formula": "YSnBi", "space_group": "Cmcm", "property": "Bader charges", "method": {"name": "r²SCAN+rVV10, with Bader's analysis of the density", "program": "our DFT code", "known_error": "In our tests on over 100 crystals, our DFT code's and VASP's mean charges of an element differed by 0.01 e in the median, and by about 0.3 e at most, in perchlorates, where our DFT code's match a calculation with all the electrons."}, "notes": ["A Bader charge is not an oxidation state: in a salt it's usually smaller, and in an alloy it also counts how the atoms share the space.", "Our own script averages the atoms' charges, and gives any maximum of the density on a bond between two like atoms of a non-metal or metalloid to those atoms.", "Electrons between the atoms, as in an electride, count as an atom's unless the density has a maximum there.", "The values leave out spin–orbit coupling."], "values": {"mean_charges_e": {"Y": 1.58, "Sn": -1.02, "Bi": -0.56}, "mean_basin_volumes_Å3": {"Y": 17.7, "Sn": 33.7, "Bi": 32.1}}, "structure": {"cell": {"a": 4.528, "b": 16.796, "c": 4.39}, "sites": [["Y", "4c", 0, 0.1006, 0.25], ["Sn", "4c", 0, 0.4419, 0.25], ["Bi", "4c", 0, 0.7486, 0.25]], "relaxed_in": "r²SCAN+rVV10", "starting_structure": "a calculated one from the Alexandria database"}, "ground_state": {"method": "r²SCAN+rVV10", "program": "our DFT code", "energy_above_hull_meV_per_atom": 62, "magnetic_order": "none"}, "run_times": {"this_property": ["Our DFT code, r²SCAN+rVV10 single point with Bader charges (6 atoms, 512 k-points): 21 s on 4 vCPUs (AMD EPYC)."]}}